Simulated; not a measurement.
{"formula": "AmTa4O11", "space_group": "P6_322", "property": "electric field gradients and quadrupole couplings", "method": {"name": "r²SCAN", "program": "dft", "known_error": "In our tests on 74 crystals, none a known magnet or with a U, 83 quadrupole couplings lay typically 10% from the measured ones, but small ones can be far off, and in four salts with nearly degenerate d orbitals Fe's Mössbauer splittings were mostly 1.6 to 3 times too large."}, "notes": ["The gradients are for atoms at rest. Vzz is the tensor's principal value of largest size. A coupling is the size of eQVzz/h, for the isotope's tabulated quadrupole moment Q (Stone, IAEA, INDC(NDS)-0833, 2021). A site's number counts its element's sites in the structure's order.", "Spin–orbit coupling is left out, which can move the gradients at and beside Am and Ta. In our tests it moved some heavy elements' by next to nothing, and Bi's in Bi₂Se₃ by over half.", "The gradients are those of the magnetic state, whose order, uneven filling of the orbitals or slight distortion can give a site a gradient or an asymmetry that the structure's symmetry forbids. Where it makes a site's atoms differ, the largest is given. An NQR line leaves out the hyperfine field of that order, which would split it.", "The remaining notes are on the crystal's structure and ground state.", "Nearly all the compounds of Am from which the hull is built are copies of like elements' compounds, so a missing competing phase is likelier than usual.", "A partly filled 5f shell has several states in r²SCAN, and a calculation can end in one that is up to 0.1 eV per atom above the lowest, with another gap and another ranking of the magnetic orders. In our tests against measurement, r²SCAN bound trivalent americium too weakly, by about 0.8 eV for each Am atom, and tetravalent by 0.4. So it can make americium divalent where it really isn't.", "The ground state's moments on americium are the spins alone, without the orbital moments that spin–orbit coupling brings. In trivalent americium, the usual kind, the orbital moment cancels the spin, so americium may really have no moment.", "r²SCAN puts the filled 5f levels of americium too high and the empty ones too low, which can close a gap, and then makes its magnetic order unreliable.", "Without a U, r²SCAN can turn an insulating oxide or halide with moments into a metal.", "r²SCAN can give a metal moments that are too large, or that the real one lacks, and can choose the wrong order."], "caution": "Some of these results are doubtful; see the notes after them.", "values": {"sites": {"Am": {"Vzz_1e21_V_per_m2": null}, "Ta1": {"Vzz_1e21_V_per_m2": -13.0, "asymmetry": 0.0, "isotope": "181Ta", "quadrupole_coupling_size_MHz": 998, "highest_NQR_line_MHz": 214}, "Ta2": {"Vzz_1e21_V_per_m2": 29.1, "asymmetry": 0.55, "isotope": "181Ta", "quadrupole_coupling_size_MHz": 2230, "highest_NQR_line_MHz": 463}, "O1": {"Vzz_1e21_V_per_m2": -1.79, "asymmetry": 0.0, "Vzz_axis": "along c", "isotope": "17O", "quadrupole_coupling_size_MHz": 1.11, "highest_NQR_line_MHz": 0.333}, "O2": {"Vzz_1e21_V_per_m2": 2.76, "asymmetry": 0.26, "Vzz_axis": "at 14° to its shortest bond (to Ta)", "isotope": "17O", "quadrupole_coupling_size_MHz": 1.71, "highest_NQR_line_MHz": 0.505}, "O3": {"Vzz_1e21_V_per_m2": -2.27, "asymmetry": 0.62, "Vzz_axis": "at 77° to its shortest bond (to Ta)", "isotope": "17O", "quadrupole_coupling_size_MHz": 1.4, "highest_NQR_line_MHz": 0.395}}}, "structure": {"cell": {"a": 6.258, "c": 12.389}, "sites": [["Am", "2c", "1/3", "2/3", 0.25], ["Ta", "2d", "1/3", "2/3", 0.75], ["Ta", "6g", 0.6436, 0, 0], ["O", "4f", "1/3", "2/3", 0.0336], ["O", "6g", 0.2447, 0, 0], ["O", "12i", 0.0592, 0.4344, 0.6548]], "relaxed_in": "r²SCAN", "starting_structure": "a guess, made by putting other elements into another crystal's structure, with its cell estimated from like compounds, by learned potentials and a fit to DFT's volumes"}, "ground_state": {"method": "r²SCAN", "program": "dft", "energy_above_hull_meV_per_atom": 0, "magnetic_order": "ferromagnetic", "kind_of_order_is_decided_in_this_method": false}, "notes_on_the_results": {"notes": ["In 10²¹ V/m², Vzz comes out as −7.55 (asymmetry 0.00) at Am. That isn't given as a value, since the f shell may be partly filled, and this calculation can't be relied on for which of its orbitals are filled.", "By Löwdin's projections, O1's p orbital along the axis of Vzz holds 1.70 electrons, and the two across it 1.64 each on average; O2's p orbital along the axis of Vzz holds 1.59 electrons, and the two across it 1.68 each on average; O3's p orbital along the axis of Vzz holds 1.69 electrons, and the two across it 1.63 each on average. These counts move charge from anions to cations, so they compare only between sites with like neighbours, and to about 0.03 electron. In our tests an imbalance of under 0.2 electron followed the gradient poorly.", "At Ta1 and Ta2, a coarser mesh of k-points may change the gradient by up to a quarter, or by 0.04 × 10²¹ V/m² where it is small.", "The remaining notes are on the crystal's structure and ground state.", "The magnetic order is undecided, since the lowest states are too close to rank with confidence."]}, "run_times": {"this_property": ["r²SCAN single point with electric field gradients, 2 runs (32 atoms, spin-polarised): 52 s (320 k-points) and 2.0 min (196 k-points) on 16 vCPUs.", "r²SCAN single point (32 atoms, 256 k-points, spin-polarised): 3.7 min on 16 vCPUs (Intel Xeon).", "Together these used 1.7 vCPU-hours."]}}